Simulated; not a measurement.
{"formula": "NaBa4Sb3O12", "space_group": "Im-3m", "property": "band gap under pressure", "method": {"name": "r²SCAN, from cells of slightly less and more volume with the shape and atoms relaxed, at 0 K", "program": "dft", "known_error": "In our tests of r²SCAN on nine mostly stiff crystals without moments, the gap's dE/d ln V was on average 1.0 eV from the measured one and its dE/dP 7 meV per GPa, though a soft crystal's error per GPa can be many times that."}, "notes": ["The slopes leave out spin–orbit coupling, which can change them.", "The remaining notes are on the crystal's structure and ground state.", "The gap in r²SCAN is typically 20 to 30% too narrow, by our tests."], "structure": {"cell": {"a": 8.3}, "sites": [["Na", "2a", 0, 0, 0], ["Ba", "8c", 0.25, 0.25, 0.25], ["Sb", "6b", 0, 0.5, 0.5], ["O", "12d", 0.25, 0, 0.5], ["O", "12e", 0.2724, 0, 0]], "relaxed_in": "r²SCAN", "starting_structure": "a measured one from the Crystallography Open Database"}, "values": {"gap_slope_with_pressure_meV_per_GPa": 57.4, "gap_slope_with_log_volume_eV": -6.86, "least_direct_gap_slope_with_log_volume_eV": null, "hydrostatic_bulk_modulus_GPa": 119}, "ground_state": {"method": "r²SCAN", "program": "dft", "energy_above_hull_meV_per_atom": 0, "band_gap_eV": 2.56, "band_gap_with_spin_orbit_eV": 2.56, "magnetic_order": "none"}, "notes_on_the_results": {"notes": ["With 2% less and more volume (steps of 0.02 in ln V), and the shape and atoms relaxed, the pressure changes by +2.50 and −2.28 GPa, which is a bulk modulus of 119 GPa.", "The r²SCAN gap changes by +139 meV when squeezed and by −136 meV when stretched, so dE/d ln V is −6.86 eV and dE/dP is 57.4 meV per GPa.", "The least direct gap is given no slope, since the cell folds the bands of a smaller one."]}, "run_times": {"this_property": ["r²SCAN relaxation in a fixed cell, 3 runs (20 atoms, 6×6×6 k-mesh): from 8 s (1 step) to 13 s (3 steps) on 16 vCPUs (AMD EPYC), summing to 31 s.", "r²SCAN single point with band energies, 3 runs (20 atoms, 32 k-points, bands at 8 k-points): 19 to 20 s each on 4 vCPUs (AMD EPYC), summing to 59 s.", "Together these used 12 vCPU-minutes."]}}